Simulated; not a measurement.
{"formula": "Ce2MgNi2", "space_group": "P4/mbm", "property": "magnetocrystalline anisotropy and orbital moments", "method": {"name": "r²SCAN with spin–orbit coupling, by second variation with a local stand-in for r²SCAN's exchange–correlation kernel in the spins' response", "program": "dft", "known_error": "Our tests hardly cover such a crystal, and so don't give its error."}, "notes": ["None of the figures below is given as a value, since its Ce has a 4f moment, which semilocal functionals spread into a band, so that in our tests on CeRh₃B₂ and CePd₂Al₃, of three such metals, PBE's easy direction was wrong.", "The finest k-mesh has 2,200 points, with 118 empty bands and a smearing of 0.1 eV.", "The remaining notes are on the crystal's structure and ground state.", "r²SCAN leaves the 4f electron of trivalent Ce at the Fermi level, which can make an insulator a metal. A partly filled 4f shell has several states in r²SCAN, and a calculation can end in one that is up to 0.1 eV per atom above the lowest.", "r²SCAN can give a metal moments that are too large, or that the real one lacks, and can choose the wrong order."], "caution": "The crystal's structure or ground state is in some doubt; see the notes after the results.", "values": {"anisotropy_constant_MJ_per_m3": null}, "structure": {"cell": {"a": 7.573, "c": 3.549}, "sites": [["Ce", "4g", 0.1695, 0.6695, 0], ["Mg", "2b", 0, 0, 0.5], ["Ni", "4h", 0.3727, 0.8727, 0.5]], "relaxed_in": "r²SCAN", "starting_structure": "a calculated one from the Materials Project"}, "ground_state": {"method": "r²SCAN", "program": "dft", "energy_above_hull_meV_per_atom": 64, "magnetic_order": "ferromagnetic", "kind_of_order_is_decided_in_this_method": false}, "notes_on_the_results": {"notes": ["Spin–orbit coupling is added to the collinear state by second variation. In r²SCAN the spin moments within atomic spheres are Ce 0.52, Ni −0.10 μB. The net spin moment gives μ₀M = 0.14 T.", "The easy axis comes out as c. Spins at right angles to it, along a, cost 0.371 meV per magnetic atom more, so K = 1.17 MJ/m³, to within about 0.24 from the k-points and their smearing.", "Orbital moments within atomic spheres, in second variation, with the spins along c and then along a, and positive where parallel to the atom's spin: Ce −0.170 and −0.246; Ni 0.014 and 0.013 μB.", "The remaining notes are on the crystal's structure and ground state.", "The magnetic order is undecided, since the lowest states are too close to rank with confidence."]}, "run_times": {"this_property": ["r²SCAN single point with force-theorem magnetic anisotropy, 2 runs (10 atoms, 275 k-points, spin-polarised): 65 s and 2.7 min (2,200-point k-mesh for the non-self-consistent bands) on 16 vCPUs (AMD EPYC).", "pymatgen, Ewald sums of magnetic dipoles: 1 s on 4 vCPUs (Intel Xeon).", "Together these used 61 vCPU-minutes."]}}